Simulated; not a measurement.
{"formula": "Ga2Si2O7", "space_group": "P2_1/c", "property": "point defect", "of": {"defect": "interstitial H"}, "method": {"name": "HSE06 supercell at one k-point, with the atoms held where r²SCAN left them after a search in PBEsol, and corrected for its size", "program": "VASP 6.6.1, with our DFT code for the band gap and the permittivities, and pydefect 0.10.1 for the correction", "known_error": "Hydrogen's levels were 0.09 eV from measured ones on average in eight semiconductors, though in wide gaps it came out deep where a shallow state is also seen."}, "notes": ["Charges from +1 to −1 were calculated, in a supercell of 88 atoms whose images lie 9.9 Å apart. There, at one mean-value k-point, away from Γ, VASP relaxed eleven defect structures with PBEsol, and then, with r²SCAN, the best at each charge that the defect held. A relaxation stops, often at its first step in the second functional, once it is predicted to gain under 4 meV more in the first or 8 meV in the second, and that gain is counted. One that runs out of steps may have up to 50 meV left. The size correction (after Kumagai and Oba) uses a static permittivity of 6.6 to 10.4 by axis.", "Only its likeliest places were calculated, so a lower one may have been missed. Only the nearest neighbours are listed, so longer bonds may be left out.", "The remaining notes are on the crystal's structure and ground state.", "The gap in r²SCAN is typically 20 to 30% too narrow, by our tests."], "caution": "Some of these results are doubtful; see the notes after them.", "structure": {"cell": {"a": 4.74, "b": 9.414, "c": 5.525, "beta": 102.31}, "sites": [["Ga", "4e", 0.3486, 0.1823, 0.6462], ["Si", "4e", 0.152, 0.6014, 0.3321], ["O", "2a", 0, 0, 0], ["O", "4e", 0.1029, 0.2091, 0.3102], ["O", "4e", 0.2991, 0.5085, 0.1506], ["O", "4e", 0.4044, 0.7018, 0.502]], "relaxed_in": "r²SCAN", "starting_structure": "a calculated one from the Alexandria database"}, "values": {"host_band_gap_eV": 5.83, "stable_charges": [1, -1], "transition_levels": [{"charges": "+1/-1", "above_valence_band_eV": 4.8, "below_conduction_band_eV": 1.03}]}, "ground_state": {"method": "r²SCAN", "program": "our DFT code", "energy_above_hull_meV_per_atom": 32, "magnetic_order": "none"}, "notes_on_the_results": {"notes": ["VASP then ran HSE06 on three of the defect's structures and on the perfect cell, with the atoms held. Those are the states that were stable in r²SCAN or might become so, and the hybrid hasn't tested any other charge. The valence-band top is the perfect cell's highest level, moved by r²SCAN's step from its k-point to the true top, and the gap of 5.8 eV is HSE06's by our DFT code.", "As the Fermi level rises through the gap, the defect's charge goes from +1 to −1. (+1/−1) lies 4.80 eV above the valence-band top and 1.03 eV below the conduction-band bottom. It takes more than one electron at once (negative U), and there the charge 0 lies 0.91 eV higher.", "Counting from the valence-band top, the study from r²SCAN's energies, in the same gap, has (+1/−1) at 4.72 eV.", "At a charge of +1, it has 2 O at 1.19 to 1.23 Å. At a charge of −1, it has 1 Ga at 1.54 Å.", "HSE06 often makes so wide a gap too narrow, by a few tenths of an eV or, in the widest, by over 2 eV, so levels may lie further from one edge or both than is given, and one just inside the true gap may be missed.", "The remaining notes are on the crystal's structure and ground state.", "Learned potentials relaxed some other structures of this formula and put them higher, and DFT didn't calculate them, so one may still be lower."]}, "run_times": {"this_property": ["Our DFT code, r²SCAN single point (22 atoms, 40 k-points): 8 s on 4 vCPUs (Intel Xeon 6975P-C).", "Our DFT code, HSE06 single point with band energies (22 atoms, 24 k-points, bands at 3 k-points): 76 s on 16 vCPUs (AMD EPYC).", "Our DFT code, r²SCAN single point with band energies (22 atoms, 90 k-points, bands at 4 k-points): 5 s on 16 vCPUs (AMD EPYC).", "Our DFT code, r²SCAN DFPT Γ-point phonons, permittivity and Born charges with their ground state (22 atoms, 40 k-points, further k-points of its own for the field's response): 28 s on 16 vCPUs (AMD EPYC).", "pydefect, finite-size charge corrections, 17 runs: 2 to 3 s each on 4 vCPUs, summing to 44 s.", "Its runs, timed or not, include those on the perfect crystal, and the semilocal search for the defect's structures."]}}